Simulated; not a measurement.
{"formula": "Cu4Au3Ga2", "space_group": "C2/m", "property": "Mössbauer parameters", "of": {"nucleus": "197Au"}, "method": {"name": "r²SCAN", "program": "dft", "known_error": "Those of linear gold(I) were 11 to 38% too small, and those of square-planar gold(III) up to 1.9 mm/s off, most of all where the measured one is near zero."}, "notes": ["Spin–orbit coupling is left out, which can move the gradients at and beside Au. In our tests it moved some heavy elements' by next to nothing, and Bi's in Bi₂Se₃ by over half."], "structure": {"cell": {"a": 8.723, "b": 4.382, "c": 6.945, "beta": 103.65}, "sites": [["Cu", "4i", 0.1148, 0, 0.6588], ["Cu", "4i", 0.3203, 0, 0.9925], ["Au", "2a", 0, 0, 0], ["Au", "4i", 0.4347, 0, 0.6694], ["Ga", "4i", 0.2354, 0, 0.3122]], "relaxed_in": "r²SCAN", "starting_structure": "a calculated one from the Alexandria database"}, "values": {"sites": {"Au1": {"isomer_shift_mm_per_s": null, "quadrupole_splitting_mm_per_s": -1.4, "Vzz_1e21_V_per_m2": -12.1, "asymmetry": 0.75, "Vzz_axis": "towards a neighbouring Cu"}, "Au2": {"isomer_shift_mm_per_s": null, "quadrupole_splitting_mm_per_s": -1.01, "Vzz_1e21_V_per_m2": -9.49, "asymmetry": 0.08, "Vzz_axis": "at 33° to its shortest bond (to Cu)"}}}, "ground_state": {"method": "r²SCAN", "program": "dft", "energy_above_hull_meV_per_atom": 55, "magnetic_order": "none"}, "notes_on_the_results": {"notes": ["The parameters are for atoms at rest. Velocities are for the γ ray of 77.3 keV. The splitting has the sign of eQVzz, for the ground level's tabulated quadrupole moment Q of +547 mb (Stone, IAEA, INDC(NDS)-0833, 2021). A site's number counts its element's sites in the structure's order.", "At Au1 the isomer shift comes out as +1.51 mm/s.", "At Au2 the isomer shift comes out as +1.73 mm/s.", "By Löwdin's projections in the DFT code, Au1's d orbitals hold 9.71 electrons, and dxy + dx²−y² − (dxz + dyz)/2 − dz² is 0.00, with z along the axis of Vzz; Au2's d orbitals hold 9.66 electrons, and dxy + dx²−y² − (dxz + dyz)/2 − dz² is 0.00, with z along the axis of Vzz. These counts move charge from anions to cations, so they compare only between sites with like neighbours, and to about 0.03 electron. A positive imbalance makes Vzz more positive, but uneven p orbitals, which aren't counted, often outweigh it.", "The isomer shift is against a source in Pt, from the density at the nucleus by a straight line that is fitted to the measured shifts of 12 sites. It misses those by nearly a fifth of their range, so the shift isn't given as a value."]}, "run_times": {"this_property": ["r²SCAN single point with electric field gradients (9 atoms, 3,200 k-points): 44 s on 16 vCPUs (Intel Xeon).", "r²SCAN single point with electric field gradients on a coarser k-mesh as a check (9 atoms, 1,512 k-points): 2.4 min on 4 vCPUs (Intel Xeon).", "r²SCAN single point (9 atoms, 720 k-points): 37 s on 16 vCPUs (Intel Xeon).", "Together these used 31 vCPU-minutes."]}}